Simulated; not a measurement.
{"formula": "La6C2NS3", "space_group": "C2/m", "property": "Bader charges", "method": {"name": "r²SCAN, with Bader's analysis of the density", "program": "our DFT code", "known_error": "In our tests on over 100 crystals, our DFT code's and VASP's mean charges of an element differed by 0.01 e in the median, and by about 0.3 e at most, in perchlorates, where our DFT code's match a calculation with all the electrons."}, "notes": ["A Bader charge is not an oxidation state: in a salt it's usually smaller, and in an alloy it also counts how the atoms share the space.", "Our own script averages the atoms' charges, and gives any maximum of the density on a bond between two like atoms of a non-metal or metalloid to those atoms.", "Electrons between the atoms, as in an electride, count as an atom's unless the density has a maximum there."], "values": {"mean_charges_e": {"La": 1.7, "C": -2.06, "N": -1.85, "S": -1.41}, "mean_basin_volumes_Å3": {"La": 21.6, "C": 21.5, "N": 18.7, "S": 28.2}}, "structure": {"cell": {"a": 6.859, "b": 11.875, "c": 7.15, "beta": 108.65}, "sites": [["La", "4i", 0.26, 0, 0.7843], ["La", "8j", 0.2376, 0.1657, 0.2153], ["C", "4g", 0, 0.3335, 0], ["N", "2a", 0, 0, 0], ["S", "2d", 0, 0.5, 0.5], ["S", "4h", 0, 0.1679, 0.5]], "relaxed_in": "r²SCAN", "starting_structure": "a calculated one from the Alexandria database"}, "ground_state": {"method": "r²SCAN", "program": "our DFT code", "energy_above_hull_meV_per_atom": 28, "magnetic_order": "none"}, "run_times": {"this_property": ["Our DFT code, r²SCAN single point with Bader charges (12 atoms, 336 k-points): 21 s on 16 vCPUs (AMD EPYC)."]}}